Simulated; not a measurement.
{"formula": "Ag2CrO4", "space_group": "Pnma", "property": "lattice thermal conductivity", "of": {"temperature_K": 600}, "method": {"name": "the phonons' Boltzmann equation with three-phonon, four-phonon and isotope scattering, and wave-like tunnelling between branches, on forces from r²SCAN", "program": "The DFT code, phono3py 4.13 and FourPhonon 1.3, with our own scripts for the force constants", "known_error": "In our tests near 300 K, some in PBEsol, crystals that were too anharmonic for this method or had imaginary modes came out at 0.3 to 4 times the measured value."}, "notes": ["An element's sites are numbered in the order in which the structure lists them.", "Wavevectors q are in the reciprocal axes of the conventional cell.", "The remaining notes are on the crystal's structure and ground state.", "The gap in r²SCAN is typically 20 to 30% too narrow, by our tests."], "caution": "Some of these results are doubtful; see the notes after them.", "structure": {"cell": {"a": 10.028, "b": 6.942, "c": 5.51}, "sites": [["Ag", "4a", 0, 0, 0], ["Ag", "4c", 0.1355, 0.25, 0.5086], ["Cr", "4c", 0.3176, 0.25, 0.0223], ["O", "4c", 0.1534, 0.25, 0.0782], ["O", "4c", 0.3496, 0.25, 0.729], ["O", "8d", 0.1152, 0.5566, 0.6482]], "relaxed_in": "r²SCAN", "starting_structure": "a measured one from the Crystallography Open Database"}, "values": {"conductivity_W_per_m_K": null}, "ground_state": {"method": "r²SCAN", "program": "dft", "energy_above_hull_meV_per_atom": 0, "magnetic_order": "none"}, "notes_on_the_results": {"notes": ["The conductivity isn't settled, since at 600 K the calculated widths of its phonons are on average 35.9% of their frequencies, counting none as over 100%, and we trust this perturbation theory only up to 8%. Without four-phonon scattering, whose calculated rates are unsure once they are so high, the mean width would be 17.8%. The fitted force constants give no imaginary phonon.", "The solution itself came to 0.72 W/(m K), as a mean over directions. That and the figures below may be far off, and count as no values. In our tests, crystals that were too anharmonic mostly came out at 0.4 to 0.9 times their measured conductivities, but CuI at 4 times. The force constants were fitted to the forces in 50 randomly displaced supercells, with Born charges found by perturbation theory with r²SCAN.", "By direction, the solution came to 0.68 W/(m K) along a, 0.83 along b and 0.65 along c.", "The heat capacity is 2.80 MJ/(m³ K). In displacements as large as classical thermal motion's, the cubic forces are 25% of the harmonic ones. The strongest bonds set that figure, which says little of a loosely held atom. Over all the modes, most of which carry little heat, the phonons' widths are on average 35.9% of their frequencies, and would be 17.8% without four-phonon scattering. Four-phonon collisions make 45% of the scattering of those that carry the heat.", "Half of the heat is carried by phonons below 69 cm⁻¹, and nine tenths below 351, in a spectrum that reaches 908 and whose widest gap runs from 412 to 799. Half is carried by free paths of over 0.23 nm, in modes that hold 5.9% of the heat capacity. Half is carried by phonons that are faster than 1.3 km/s, and half by those that live longer than 0.18 ps. These medians follow whichever modes still carry the heat, so more scattering can raise them.", "By frequency, in steps of 100 cm⁻¹ from zero, the shares of the heat are 63, 21, 4, 6, 1, 0, 0, 0 and 5%. By branch, counted from the lowest at each wavevector, the first 6 carry 7, 7, 8, 8, 1 and 1%, and the other 78 together 69%.", "These are the 8 modes with the largest shares of the heat on this mesh of 175 wavevectors, each with its number of equivalent wavevectors, its frequency, speed and lifetime, and their joint share: branch 4 at q = (1/5, 0, 0), ×2, 25 cm⁻¹, 3.3 km/s, 2.7 ps, 5.1%; branch 3 at q = (1/5, 0, 0), ×2, 11 cm⁻¹, 1.6 km/s, 4.9 ps, 2.2%; branch 3 at q = (1/5, 0, 1/7), ×4, 16 cm⁻¹, 1.4 km/s, 2.7 ps, 2.0%; branch 4 at q = (0, 0, 1/7), ×2, 30 cm⁻¹, 3.2 km/s, 0.60 ps, 1.6%; branch 2 at q = (0, 1/5, 1/7), ×4, 21 cm⁻¹, 1.4 km/s, 1.8 ps, 1.6%; branch 1 at q = (1/5, 1/5, 1/7), ×8, 19 cm⁻¹, 1.2 km/s, 1.2 ps, 1.3%; branch 12 at q = (1/5, 1/5, 3/7), ×8, 55 cm⁻¹, 2.2 km/s, 0.39 ps, 1.1%; branch 1 at q = (0, 1/5, 1/7), ×4, 19 cm⁻¹, 1.4 km/s, 1.2 ps, 1.1%. The modes nearest Γ also stand for the longer waves that the mesh misses, so their shares, and those of the lowest frequencies, depend on the mesh. The four-phonon rates are sampled at random, so the lifetime and share of a mode that is scattered mostly that way can be far off.", "It would be 14% higher without four-phonon scattering, the same with one isotope of each element, and the same by relaxation times, which treat every collision as resisting the flow. Tunnelling between modes gives 87% of it, or 0.63 W/(m K), which is left out of the shares of the heat above. In grains of 100 nm, whose walls scatter every phonon, it is 0.72 W/(m K), or 100% as much. Of the heat in those grains, tunnelling aside, half is carried below 70 cm⁻¹ and nine tenths below 354, and the lowest three branches carry 21%. With the bulk crystal's tunnelling, the conductivity within such a grain is 0.68 W/(m K) along a, 0.83 along b and 0.65 along c. Tunnelling isn't calculated again for the mean values without four-phonon scattering, with one isotope of each element and in grains, but is held at 0.63 W/(m K).", "By the fitted force constants, the lowest optical mode at Γ is 10 cm⁻¹, moving the atoms mostly along b, with 53% of its kinetic energy on Ag (53% on Ag2), 28% on O (19% on O3) and 19% on Cr; and the lowest mode of the waves that double the cell, at q = (1/2, 0, 0), is 10 cm⁻¹, moving the atoms mostly along b, with 58% of its kinetic energy on Ag (45% on Ag2 and 13% on Ag1), 24% on O (15% on O3) and 18% on Cr. Under 40 cm⁻¹ the fit can be off by tens of cm⁻¹, and can hide a weak instability.", "At 600 K its phonons are strongly damped. Heat then also shifts their frequencies, which is left out, and can change the value by a third or more. The widths and the four-phonon share may be too high, and the conductivity too low, since the crystal has stiff bonds, with phonons up to 908 cm⁻¹, and where such bonds swing, as in a molecular ion, this method can overstate four-phonon scattering.", "In its harmonic spectrum, by frozen waves, a mode at Γ or on the zone's boundary is too soft, beside the calculation's noise, to be sure of its frequency or that it's real."]}, "run_times": {"this_property": ["Drawing of randomly displaced supercells: 2 s on 4 vCPUs (AMD EPYC).", "r²SCAN single point, 54 runs: from 22 s (112 atoms, 3 k-points) to 2.2 min (140 atoms, 12 k-points) on 16 vCPUs (AMD EPYC), summing to 46 min.", "r²SCAN DFPT permittivity and Born charges with their ground state (28 atoms, 54 k-points, further k-points of its own for the field's response): 85 s on 16 vCPUs (AMD EPYC).", "phono3py and FourPhonon, phonon Boltzmann transport with three-phonon scattering and randomly sampled four-phonon processes, after a fit of force constants to given forces (28 atoms, 175 three-phonon q-points): 4.6 min on 16 vCPUs (Intel Xeon).", "Together these used 14 vCPU-hours."]}}